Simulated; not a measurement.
{"formula": "Ag", "space_group": "P6_3/mmc", "property": "dilute substitutional solute", "of": {"solute": "Cu"}, "method": {"name": "r²SCAN supercell, relaxed in a fixed cell and corrected for its strain", "program": "dft", "known_error": "In pure non-magnetic metals, plain r²SCAN missed 22 measured heats of solution by 0.13 eV on average and up to 0.5, 32 changes of volume by 0.6 Å³ and up to 3.8, with transition metals' the worst, and 18 bindings with a vacancy by 0.07 eV and up to 0.2, and all three heats at saturation were 0.3 to 0.7 eV too high."}, "notes": ["One atom of Cu took the place of one of Ag in a supercell of 48 atoms that repeats every 9.5 Å, and the atoms were relaxed in the fixed cell. Each of two unlike sites was calculated.", "An element's sites are numbered in the order in which the structure lists them."], "values": {"replaces": "Ag", "site": ["Ag", "2c", "1/3", "2/3", 0.25], "heat_of_solution_from_its_element_eV": 0.43, "heat_of_solution_at_saturation_eV": 0.43, "change_of_volume_Å3_per_solute_atom": -5.3}, "structure": {"cell": {"a": 2.9, "c": 9.504}, "sites": [["Ag", "2a", 0, 0, 0], ["Ag", "2c", "1/3", "2/3", 0.25]], "relaxed_in": "r²SCAN", "starting_structure": "a calculated one from the Materials Project"}, "ground_state": {"method": "r²SCAN", "program": "dft", "energy_above_hull_meV_per_atom": 0, "magnetic_order": "none"}, "notes_on_the_results": {"notes": ["Its heat of solution on Ag2 is 0.43 eV, counted from fcc Cu (space group Fm-3m). The heat would be 0.43 eV on Ag1. None of the compounds of Cu that were calculated would form first, so the heat at saturation is the same. The higher the heat at saturation, the less dissolves.", "With the Cu on Ag2, relaxing moves the nearest atoms: 12 Ag by 0.05 Å inwards. The Cu stays on the site, and as nearest neighbours has 12 Ag at 2.86 Å. By the cell's stress and the host's bulk modulus, each atom of Cu would shrink the crystal by 5.3 Å³, or 31% of a mean atom's volume. The Cu has next to no moment.", "On Ag1 the Cu would change the volume by −5.3 Å³, and has 12 Ag at 2.86 Å.", "No site between the atoms was calculated. Each cell was relaxed again after the Cu had been pushed 0.3 Å off its place, so that no symmetry could hold it. That gained no more than 0.02 eV. A lower form may still have been missed. Zero-point motion and the entropy of vibrations are left out."]}, "run_times": {"this_property": ["Choice of a supercell: 4 s on 16 vCPUs (AMD EPYC).", "r²SCAN single point (4 atoms, 2,592 k-points): 12 s on 4 vCPUs (AMD EPYC).", "r²SCAN single point, 2 runs (4 atoms, 2,592 k-points): 12 s each on 4 vCPUs (AMD EPYC).", "r²SCAN single point, 4 runs (48 atoms): from 32 s (3×3×3 k-mesh, spin-polarised) to 87 s (6×6×6 k-mesh) on 16 vCPUs (AMD EPYC), summing to 3.8 min.", "r²SCAN relaxation in a fixed cell, 6 runs (48 atoms, 3×3×3 k-mesh): from 19 s (3 steps) to 1.7 min (4 steps) on 16 vCPUs (AMD EPYC), summing to 5.0 min.", "Together these used 2.4 vCPU-hours.", "Its runs, timed or not, include those on the perfect crystal, but not any shared ones behind its elements' energies and its competing phases."]}}